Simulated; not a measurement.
{"formula": "La2O3", "space_group": "Ia-3", "property": "a calculation that gave no result", "of": {"calculation": "a search for hops in a learned potential", "settings": {"ion": "O", "by": "interstitial"}}, "method": {"name": "a search for hops in a learned potential, for the crystal as relaxed in r²SCAN", "program": "UPET 0.3.1, and the DFT code"}, "notes": ["The remaining notes are on the crystal's structure and ground state.", "The gap in r²SCAN is typically 20 to 30% too narrow, by our tests."], "caution": "Some of these results are doubtful; see the notes after them.", "structure": {"cell": {"a": 11.379}, "sites": [["La", "8a", 0, 0, 0], ["La", "24d", 0.2789, 0, 0.25], ["O", "48e", 0.102, 0.1393, 0.6285]], "relaxed_in": "r²SCAN", "starting_structure": "a calculated one from the Materials Project"}, "ground_state": {"method": "r²SCAN", "program": "dft", "energy_above_hull_meV_per_atom": 0, "magnetic_order": "none"}, "notes_on_the_results": {"notes": ["No barrier is given for interstitial O, since the search in the learned potential failed to reach the saddle of a hop that may decide the barrier, and a second search, in PET-OMat, gave no sound path either. So DFT had no sound path to calculate. The search ran in the learned potential PET-MAD, in a supercell of 80 atoms that repeats every 11.4 Å, with the crystal's lattice held. The interstitial and its saddles were then relaxed again in a cell of 320 atoms (19.7 Å), whose energies are given. The potential has no notion of charge. The interstitial is at (0.14, 0.14, 0.14), with 4 La at 2.38 Å and 6 O at 2.80 to 2.86 Å. Energies are counted from the interstitial's lowest form. The lowest hops are one in which 2 atoms move together, by 2.70 and 2.59 Å, with its saddle at 1.08 eV; one of 4.50 Å along ⟨111⟩, at 1.43 eV. Of 10 candidate hops, 2 were followed to a saddle. As the potential relaxes them, without DFT, the hops that it followed to a saddle cross the crystal in all three directions at 1.08 eV, which is at best an upper limit. That figure doesn't count as a value. Halfway along, and roughly relaxed by the potential in the smaller cell, 2 hops whose saddles weren't reached lie at 0.41 eV and 1.12 eV. The search broke down there, so that is no result. Their bands had their highest images at 3.83 eV and 10.02 eV when given up, which is no result either. The search was then repeated with PET-OMat as the potential. Halfway along, and roughly relaxed by the potential in the smaller cell, 2 hops whose saddles weren't reached lie at 0.40 eV (though its saddle is probably over 0.51) and 0.88 eV. The search broke down there, so that is no result. One of their bands had its highest image at 49.04 eV when given up, which is no result either. Every barrier, place, length and energy here, but the perfect crystal's, comes from structures that the learned potential relaxed and DFT didn't. Fixed settings of the search for hops, unless a run says otherwise: BFGS relaxes the defect's forms to 0.015 eV/Å or for 150 steps, whichever comes first. A band starts with 5 to 9 images between its ends, and has springs of 1 eV/Å² and the improved tangent. FIRE moves it to 0.3 eV/Å or for 25 steps, and then, with its top image climbing and looser limits for the others, to 0.04 eV/Å or for 80 steps. A band that passes a resting place is split there. A top image that hasn't settled is then moved on its own, by BFGS. A hop is given up if its ends relax to other places, if over 0.12 eV/Å is left on its top image, or if an atom jumps over 2.2 Å between images. In a larger cell BFGS relaxes each form and saddle to 0.01 eV/Å or for 110 steps, with a saddle kept from moving along its band. Any band still running 120 minutes into the search is stopped, and so is any relaxation at 180 minutes. Within one search, any second potential only recalculates the energies, with no atom moved, and its figures aren't given here.", "In hindsight, the atoms don't move in step in the hop whose moves are 2.70 and 2.59 Å, though they're said to move together. At the top of its path, at least one of them has under a third of the fastest one's pace, for the length of its move."]}, "run_times": {"this_calculation": ["The learned potential PET-MAD, relaxations and nudged elastic bands for an interstitial's hops (81 atoms, at least 2 paths, minima and saddles relaxed again with 321 atoms): 16 min on 16 vCPUs (Intel Xeon).", "The learned potential PET-OMat, relaxations and nudged elastic bands for an interstitial's hops (81 atoms, at least 3 paths, minima and saddles relaxed again with 321 atoms): 20 min on 16 vCPUs (AMD EPYC).", "Together these used 9.4 vCPU-hours."]}}